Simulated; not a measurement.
{"formula": "Sc6FeGa2", "space_group": "P-62m", "property": "magnetocrystalline anisotropy and orbital moments", "method": {"name": "r²SCAN with spin–orbit coupling, in the projected form, by second variation, summed by tetrahedra", "program": "dft", "known_error": "On 20 ferromagnetic metals in our tests, given their measured structures and orders, it had the measured easy direction for 16 and the anisotropy constant within a factor of two for 10, but another order can reverse its sign. r²SCAN has no unique form for spins that can tilt. On 60 random magnets with small cells, in the DFT code but with smearing, older PAW data and coarser k-meshes, the spin–orbit part in its multicollinear form, which we trust less, differed from the projected form's by a median of 21%, and had the other sign for 6. In the projected form, second variation came within 10% of self-consistent runs for 56 of the 58 of those that had both."}, "notes": ["The anisotropy is for 0 K, and includes the dipolar energy. We haven't tested the orbital moments against measurements.", "An element's sites are numbered as they come in the structure.", "The remaining notes are on the crystal's structure and ground state.", "r²SCAN puts the magnetic metals Cr, Fe and Co too low in energy beside many of their compounds, so one that has been made can seem unstable, most of all where that element is among its competing phases.", "r²SCAN can give a metal moments that are too large, or that the real one lacks, and can choose the wrong order."], "structure": {"cell": {"a": 7.707, "c": 3.607}, "sites": [["Sc", "3f", 0.4027, 0, 0], ["Sc", "3g", 0.7542, 0, 0.5], ["Fe", "1a", 0, 0, 0], ["Ga", "2d", "1/3", "2/3", 0.5]], "relaxed_in": "r²SCAN", "starting_structure": "a calculated one from the Alexandria database"}, "values": {"anisotropy_constant_MJ_per_m3": -0.071, "anisotropy_energy_meV_per_magnetic_atom": -0.082, "easy_plane_at_right_angles_to": "c", "direction_is_clear_of_the_k_point_error": true, "orbital_moments_μB": {"spins along c": {"Sc1": -0.005, "Sc2": 0.0, "Fe": 0.043}, "spins along a": {"Sc1": -0.002, "Sc2": -0.002, "Fe": 0.043}}}, "ground_state": {"method": "r²SCAN", "program": "dft", "energy_above_hull_meV_per_atom": 40, "magnetic_order": "ferrimagnetic"}, "notes_on_the_results": {"notes": ["Spin–orbit coupling is added to the collinear state by second variation. In r²SCAN the spin moments within atomic spheres are Sc1 0.27, Sc2 0.25, Fe −2.19, Ga −0.06 μB.", "The spins lie in the plane at right angles to c. Along c they cost 0.082 meV per magnetic atom more, so K = −0.071 MJ/m³, to within about 0.006 from the k-points and how they are summed.", "In meV per magnetic atom, the energy along a less that along c is made of −0.086 from spin–orbit coupling in second variation with smearing, −0.004 from removing the smearing and +0.008 from the dipolar fields between the atoms (without a sample's shape). Half the change in each element's spin–orbit energy is Sc +0.012, Fe −0.092, Ga −0.004. That splits what two elements cause together equally between them, and would add up to the first part if second order were exact.", "Orbital moments are means over a site's atoms, projected on orthogonalised (Löwdin) atomic orbitals, in second variation, and positive where parallel to the atom's spin.", "The dipolar part is summed over the spin density of the run without spin–orbit coupling. It leaves out each atom's field on itself, taking an atom to be all the points that lie nearest to it. With touching spheres as the atoms, it would be +0.003 meV per magnetic atom, in place of +0.008.", "In its projected form, r²SCAN sees the spin density only along the direction that is being tested, so a tilt of the spins away from that direction has no exchange field.", "The finest k-mesh has 2,000 points. The directions' energies are summed on it by tetrahedra, which have no smearing but converge more slowly with the k-mesh. The density, the spin and orbital moments and the elements' shares have a Gaussian smearing of 0.1 eV. The PAW data and the cutoff, of 561 eV, are the defaults of the DFT code."]}, "run_times": {"this_property": ["r²SCAN single point (9 atoms, 250 k-points, spin-polarised): 34 s on 4 vCPUs (Intel Xeon).", "NumPy and SciPy, dipolar sum over the spin density: 6 s on 4 vCPUs (Intel Xeon).", "r²SCAN single point with force-theorem magnetic anisotropy, continued from the converged state (9 atoms, 250 k-points, 2,000-point k-mesh for the non-self-consistent bands, spin-polarised): 3.1 min on 4 vCPUs (Intel Xeon).", "Together these used 15 vCPU-minutes."]}}